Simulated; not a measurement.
{"material": "Na(110) on C-ended WC(0001) (tungsten carbide structure)", "family": "metal films on conducting carbides and nitrides", "design": {"metal": "Na(110)", "substrate": "WC(0001):C"}, "interface": "Na(110) on C-ended WC(0001) (tungsten carbide structure)", "metal_structure": "bcc", "model": "A clean film on a clean face, at 0 K. It is strained to a common cell with at least six of its atoms to a layer, and never to a smaller one or a multiple of that, even where the two lattices match, so it usually meets the face at many different sites. The work of adhesion is the work to part them, or twice the metal's surface energy if that is less. The contact angle follows from it by the Young–Dupré equation.", "method": "r²SCAN+rVV10 with PAW at 450 eV, in the DFT code. The learned potential PET-MAD searched for the face's reconstruction and the film's placing, and DFT relaxed the lowest that it found, with the ceramic's lower half held and the film's outer layers rigid. There is no dipole correction. Each material's crystal and surface energy, and an insulator's band edges, were calculated once beforehand, and aren't among this design's timed runs.", "check_against_measurements": {"summary": "The work of adhesion was compared with published wetting, mostly read at second hand (Samsonov 1980, Xiao 1996, Nicholas 1998, Frage 2002, and others). Nearly all is of liquid drops, whose works were divided by 0.78, the median ratio of the liquids' measured tensions to the calculated surface energies. Only six pairs on these crystals were scored, too few for a verdict. Changes between Ag, Cu, Co and Ni on TiN were 0.89 J/m² off, against 1.68 for predicting none. The one change of substrate was 2.7 J/m² off, against a single doubtful angle for Co on ZrN, so the least change is supported only for a change of metal. On TiN and TiC, Ag, Cu, Co and Sn came out 0.5 to 1.2 J/m² too high. Pairs that reacted in the laboratory or were disputed were left out, though some are allowed here, such as Co on TiC. The angle was not scored, and the height is unchecked. Those six are all on the rock salt structure. Two that were found later, Cu on Mo₂C and Ag on Ti₂SnC, were missed by 0.1 and 0.2 J/m². The second was calculated to wet fully, so its value is just twice silver's surface energy. The other structures are unchecked, as are films of Sb, Bi and compounds.", "properties": {"work of adhesion": {"bar": "missed, with an error in a change of 1.30 J/m² where at most 0.45 was allowed, on 4 independent changes where 8 were needed", "least_change_taken_as_resolved": "1.5 J/m²"}}}, "caution": "Some of these results are doubtful; see the notes after them.", "work_of_adhesion_J_per_m2": 0.53, "work_to_part_J_per_m2": 2.11, "work_to_part_before_sides_relax_J_per_m2": 2.33, "work_to_part_by_PET_MAD_J_per_m2": 2.46, "given_back_as_sides_relax_J_per_m2": {"film": 0.19, "ceramic": 0.04}, "contact_angle_degrees": 0, "metal_surface_energy_J_per_m2": 0.26, "ceramic_surface_energy_mean_of_both_faces_J_per_m2": 5.39, "first_layer_above_highest_ceramic_atom_angstrom": 1.8, "first_layer_to_nearest_ceramic_atom": {"Na–W": {"least_angstrom": 3.05, "mean_angstrom": 3.25, "film_atoms": 7, "film_atoms_near_the_least": 7, "near_means_within_angstrom": 0.35}, "Na–C": {"least_angstrom": 2.33, "mean_angstrom": 2.4, "film_atoms": 7, "film_atoms_near_the_least": 7, "near_means_within_angstrom": 0.35}}, "in_the_top_angstrom_of_a_cell_of_the_bare_face": "1 C", "area_angstrom2": 87.8, "film_principal_strains": [0.0252, -0.0234], "angle_as_laid_between_film_shortest_in_plane_bond_and_face_shortest_repeat_degrees": 23.4, "k_mesh": [5, 2, 1], "structure_relaxed_by_PET_MAD": {"cell_angstrom": [[5.813, 0.0, 0.0], [2.907, 15.104, 0.0], [0.0, 0.0, 28.912]], "elements": ["W", "W", "W", "W", "W", "W", "W", "W", "W", "W", "W", "W", "C", "C", "C", "C", "C", "C", "C", "C", "C", "C", "C", "C", "W", "W", "W", "W", "W", "W", "W", "W", "W", "W", "W", "W", "C", "C", "C", "C", "C", "C", "C", "C", "C", "C", "C", "C", "W", "W", "W", "W", "W", "W", "W", "W", "W", "W", "W", "W", "C", "C", "C", "C", "C", "C", "C", "C", "C", "C", "C", "C", "Na", "Na", "Na", "Na", "Na", "Na", "Na", "Na", "Na", "Na", "Na", "Na", "Na", "Na", "Na", "Na", "Na", "Na", "Na", "Na", "Na", "Na", "Na", "Na", "Na", "Na", "Na", "Na"], "positions_angstrom": [[8.72, 15.103, 5.5], [5.813, 15.103, 5.5], [1.453, 2.517, 5.5], [4.36, 2.517, 5.5], [2.906, 5.034, 5.5], [7.266, 7.551, 5.5], [5.813, 5.034, 5.5], [4.36, 7.551, 5.5], [2.906, 10.069, 5.5], [5.813, 10.069, 5.5], [4.36, 12.586, 5.5], [7.266, 12.586, 5.5], [5.813, 1.678, 6.859], [2.906, 1.678, 6.859], [1.453, 4.195, 6.859], [4.36, 4.195, 6.859], [2.906, 6.712, 6.859], [7.266, 9.23, 6.859], [5.813, 6.712, 6.859], [4.36, 9.23, 6.859], [2.906, 11.747, 6.859], [5.813, 11.747, 6.859], [4.36, 14.264, 6.859], [7.266, 14.264, 6.859], [0.0, 0.0, 8.296], [2.907, 0.0, 8.296], [1.453, 2.517, 8.296], [4.36, 2.517, 8.296], [2.907, 5.034, 8.296], [1.453, 7.552, 8.296], [5.813, 5.034, 8.296], [4.36, 7.552, 8.296], [2.907, 10.069, 8.296], [5.813, 10.069, 8.296], [4.36, 12.586, 8.296], [7.267, 12.586, 8.296], [5.814, 1.681, 9.654], [2.909, 1.679, 9.643], [1.454, 4.198, 9.654], [4.363, 4.197, 9.661], [2.904, 6.714, 9.644], [7.268, 9.231, 9.644], [5.812, 6.71, 9.654], [4.36, 9.228, 9.647], [2.908, 11.75, 9.641], [5.814, 11.745, 9.642], [4.36, 14.266, 9.646], [7.271, 14.266, 9.646], [8.728, 15.107, 11.195], [5.823, 15.094, 11.212], [1.455, 2.515, 11.212], [4.373, 2.521, 11.219], [2.91, 5.03, 11.209], [7.256, 7.558, 11.21], [5.815, 5.037, 11.235], [4.364, 7.561, 11.218], [2.92, 10.07, 11.186], [5.822, 10.066, 11.214], [4.368, 12.59, 11.212], [7.279, 12.589, 11.212], [5.825, 1.679, 12.372], [2.918, 1.649, 12.306], [1.476, 4.197, 12.363], [4.356, 4.199, 12.408], [2.885, 6.731, 12.298], [7.309, 9.254, 12.343], [5.811, 6.714, 12.382], [4.367, 9.236, 12.368], [2.921, 11.767, 12.319], [5.829, 11.73, 12.324], [4.367, 14.266, 12.36], [7.293, 14.268, 12.359], [5.881, 3.448, 14.106], [4.084, 6.034, 14.129], [5.991, 8.478, 14.117], [3.047, 10.354, 14.225], [5.853, 13.295, 14.106], [2.949, 15.086, 14.221], [2.924, 3.048, 14.116], [0.34, 2.028, 17.561], [3.302, 4.17, 17.572], [6.223, 6.245, 17.356], [3.276, 8.411, 17.478], [6.119, 10.64, 17.415], [3.194, 12.815, 17.442], [6.102, 15.051, 17.434], [6.185, 4.148, 20.436], [3.278, 6.306, 20.436], [6.185, 8.464, 20.436], [3.278, 10.621, 20.436], [6.185, 12.779, 20.436], [3.278, 14.937, 20.436], [3.278, 1.991, 20.436], [0.371, 1.991, 23.412], [3.278, 4.148, 23.412], [6.185, 6.306, 23.412], [3.278, 8.464, 23.412], [6.185, 10.621, 23.412], [3.278, 12.779, 23.412], [6.185, 14.937, 23.412]]}, "structure_relaxed_by_DFT": {"cell_angstrom": [[5.813, 0.0, 0.0], [2.907, 15.104, 0.0], [0.0, 0.0, 28.912]], "elements": ["W", "W", "W", "W", "W", "W", "W", "W", "W", "W", "W", "W", "C", "C", "C", "C", "C", "C", "C", "C", "C", "C", "C", "C", "W", "W", "W", "W", "W", "W", "W", "W", "W", "W", "W", "W", "C", "C", "C", "C", "C", "C", "C", "C", "C", "C", "C", "C", "W", "W", "W", "W", "W", "W", "W", "W", "W", "W", "W", "W", "C", "C", "C", "C", "C", "C", "C", "C", "C", "C", "C", "C", "Na", "Na", "Na", "Na", "Na", "Na", "Na", "Na", "Na", "Na", "Na", "Na", "Na", "Na", "Na", "Na", "Na", "Na", "Na", "Na", "Na", "Na", "Na", "Na", "Na", "Na", "Na", "Na"], "positions_angstrom": [[8.72, 15.103, 5.5], [5.813, 15.103, 5.5], [1.453, 2.517, 5.5], [4.36, 2.517, 5.5], [2.906, 5.034, 5.5], [7.266, 7.551, 5.5], [5.813, 5.034, 5.5], [4.36, 7.551, 5.5], [2.906, 10.069, 5.5], [5.813, 10.069, 5.5], [4.36, 12.586, 5.5], [7.266, 12.586, 5.5], [5.813, 1.678, 6.859], [2.906, 1.678, 6.859], [1.453, 4.195, 6.859], [4.36, 4.195, 6.859], [2.906, 6.712, 6.859], [7.266, 9.23, 6.859], [5.813, 6.712, 6.859], [4.36, 9.23, 6.859], [2.906, 11.747, 6.859], [5.813, 11.747, 6.859], [4.36, 14.264, 6.859], [7.266, 14.264, 6.859], [0.0, 0.0, 8.296], [2.907, 0.0, 8.296], [1.453, 2.517, 8.296], [4.36, 2.517, 8.296], [2.907, 5.034, 8.296], [1.453, 7.552, 8.296], [5.813, 5.034, 8.296], [4.36, 7.552, 8.296], [2.907, 10.069, 8.296], [5.813, 10.069, 8.296], [4.36, 12.586, 8.296], [7.267, 12.586, 8.296], [5.813, 1.682, 9.664], [2.905, 1.677, 9.661], [1.45, 4.195, 9.664], [4.359, 4.194, 9.666], [2.905, 6.716, 9.659], [7.265, 9.231, 9.657], [5.81, 6.712, 9.663], [4.361, 9.227, 9.661], [2.906, 11.753, 9.66], [5.812, 11.746, 9.661], [4.36, 14.262, 9.658], [7.266, 14.262, 9.658], [8.717, 15.104, 11.172], [5.81, 15.089, 11.179], [1.445, 2.51, 11.189], [4.36, 2.516, 11.195], [2.901, 5.026, 11.185], [7.249, 7.552, 11.179], [5.805, 5.028, 11.197], [4.354, 7.551, 11.192], [2.911, 10.067, 11.171], [5.81, 10.058, 11.185], [4.358, 12.584, 11.186], [7.264, 12.585, 11.183], [5.809, 1.659, 12.321], [2.906, 1.638, 12.271], [1.458, 4.194, 12.311], [4.341, 4.185, 12.347], [2.871, 6.714, 12.263], [7.294, 9.234, 12.287], [5.808, 6.689, 12.317], [4.348, 9.22, 12.312], [2.902, 11.747, 12.278], [5.814, 11.709, 12.28], [4.345, 14.257, 12.298], [7.276, 14.261, 12.296], [5.86, 3.436, 14.107], [4.068, 6.03, 14.142], [5.987, 8.454, 14.107], [3.055, 10.33, 14.239], [5.832, 13.29, 14.092], [2.925, 15.082, 14.227], [2.903, 3.038, 14.138], [0.354, 2.028, 17.45], [3.317, 4.156, 17.493], [6.24, 6.211, 17.26], [3.299, 8.398, 17.383], [6.149, 10.634, 17.296], [3.222, 12.818, 17.337], [6.136, 15.058, 17.333], [6.183, 4.153, 20.426], [3.276, 6.311, 20.426], [6.183, 8.469, 20.426], [3.276, 10.626, 20.426], [6.183, 12.784, 20.426], [3.276, 14.942, 20.426], [3.276, 1.996, 20.426], [0.37, 1.996, 23.402], [3.276, 4.153, 23.402], [6.183, 6.311, 23.402], [3.276, 8.469, 23.402], [6.183, 10.626, 23.402], [3.276, 12.784, 23.402], [6.183, 14.942, 23.402]]}, "work_of_adhesion_is_capped": "The calculated work to part is larger than the metal's own work of cohesion, so the work of adhesion is the latter. The work to part is the interface's, and a margin of under about 0.1 J/m² doesn't settle which would break first.", "notes_on_the_results": {"warnings": ["The first layer's atoms have moved sideways against one another by 0.7 Å in rms, so that layer has turned or rearranged under the rest of the film, and the results are for that structure. In PET-MAD this placing takes 2.46 J/m² to part, against a median of 2.44 for all 16."]}, "run_times": ["search of a film's placings with PET-MAD (100 atoms): 68 s on 16 vCPUs (AMD EPYC).", "r²SCAN+rVV10 relaxation of a slab, 5 runs (28 to 100 atoms): 39 to 258 s each on 16 vCPUs (AMD EPYC, Intel Xeon)."]}